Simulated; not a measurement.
{"material": "Zr₃In on Ge(110)", "family": "metallic compounds on silicon and germanium", "design": {"semiconductor": "Ge", "face": "(110)", "contact": "Zr3In"}, "name": "Zr₃In on Ge(110)", "semiconductor": "Ge", "semiconductor_face": "(110)", "contact": "Zr3In", "contact_structure": "relaxed from COD 1539279", "contact_space_group": "Pm-3m", "spin": "none, so any magnetic order is left out", "terminating_element": null, "segregated_element": null, "method": "Periodic cells of alternating semiconductor and contact, each with two interfaces and its own orientation of the contact, which takes the strain. The learned potential PET-MAD chose each cell's endings and arrangement. Our DFT code then relaxed all but the semiconductor's middle in r²SCAN (PAW, 480 eV). A barrier joins r²SCAN's Fermi level to the bulk's HSE06 band edges through the electrostatic potential in that middle, with spin–orbit coupling in the valence edge. It and the interface energy are means of the cell's two interfaces. The interface energy is against the bulk semiconductor and the strained contact, whose strain energy is the learned potential's, at the chemical potentials given, which are in the middle of any range that is left free, and against the pure element for any added atoms. That with no reservoir has each cell at the potentials that favour it least, of those that the two crystals allow. A relaxation has settled once its forces are under 0.12 eV/Å and the next step promises under 0.03 eV, or once they are under 0.35 eV/Å and two steps have gained under 0.03 eV.", "check_against_measurements": {"summary": "This method failed its comparison with measurements on such contacts. Against published barriers of 12 compound contacts on Si and Ge, half of them sputtered nitrides and most with one reading, it was 0.30 eV off (root mean square). The difference between two contacts was 0.36 eV off, which is worse than the 0.26 eV of predicting none, and had the right sign in only 7 of 18 pairs that differ by 0.2 eV or more. Three of the nitrides, including the worst miss, had an amorphous layer at the interface, which the calculation lacks, but it fails without them too. SiGe and interface energies are unchecked. So these values are this method's, and aren't known to be a real contact's.", "properties": {}}, "known_limit": "In the comparison with measurements, six of the seven contacts on Ge whose electron barriers were calculated under 0.35 eV measure 0.49 to 0.60 eV. So a low calculated electron barrier on Ge, or a high one for holes, is probably not a real contact's.", "notes": ["every interface is clean and at 0 K; the search lets the outer 3 to 4 Å of each crystal mix, which for a reactive metal can take up most or all of the contact, as that may be only 11 Å thick", "the search is short and can miss the lowest arrangement, and the barriers have no image lowering or band bending", "the k-mesh is shifted to leave out the zone's centre, so states at a band's very edge aren't sampled; a negative barrier means that the Fermi level lies in the band, and its size is rough", "VASP supplied the band edges' small steps from the k-mesh to the true extrema, and the spin–orbit shift"], "caution": "Some of these results are doubtful; see the notes after them.", "electron_barrier_eV": 0.44, "hole_barrier_eV": 0.21, "hse06_band_gap_eV": 0.65, "interface_energy_J_per_m2": -0.54, "interface_energy_with_no_reservoir_J_per_m2": -0.37, "values_are": "means over the cells", "cells_without_a_result": 0, "barrier_standard_error_eV": 0.1, "barrier_standard_error_is": "from the 0.14 eV by which such a contact's cells usually scatter", "chemical_potentials_against_the_elements_eV": {"Ge": 0.0, "Zr": -0.2, "In": -0.61}, "cells": [{"contact_face": "(110)", "contact_strains_percent": [3.8, 3.8], "area_angstrom2": 91.1, "formula": "Ge109In12Zr45", "electron_barrier_eV": 0.48, "hole_barrier_eV": 0.18, "interface_energy_J_per_m2": -0.69, "rough_electron_barriers_at_the_semiconductors_upper_and_lower_faces_from_the_field_in_its_middle_eV": [0.57, 0.39], "depth_of_the_deepest_atom_whose_bonding_differs_from_the_bulks_angstrom": 4.0, "k_mesh": [4, 2, 1], "largest_force_eV_per_angstrom": 0.066, "relaxation_settled": true, "thickest_mixed_layer_angstrom": 4.4, "contact_atoms": 57, "contact_atoms_over_3.6_angstrom_from_the_semiconductors": 21, "structure_from_the_learned_potential": {"lattice_angstrom": [[8.027, 0.0, 0.0], [0.0, 11.351, 0.0], [-1.782, 1.799, 40.806]], "species": ["Zr", "Zr", "Zr", "Zr", "Zr", "Zr", "Ge", "In", "In", "Zr", "In", "Zr", "Zr", "Ge", "Ge", "Ge", "Zr", "Zr", "Zr", "Ge", "Zr", "Zr", "Ge", "Ge", "Zr", "Ge", "Zr", "Ge", "Ge", "Ge", "Ge", "Zr", "Ge", "Ge", "Ge", "Ge", "Ge", "Ge", "Ge", "Ge", "Ge", "Ge", "Ge", "Ge", "Ge", "Ge", "Ge", "Ge", "Ge", "Ge", "Ge", "Ge", "Ge", "Ge", "Ge", "Ge", "Ge", "Ge", "Ge", "Ge", "Ge", "Ge", "Ge", "Ge", "Ge", "Ge", "Ge", "Ge", "Ge", "Ge", "Ge", "Ge", "Ge", "Ge", "Ge", "Ge", "Ge", "Ge", "Ge", "Ge", "Ge", "Ge", "Ge", "Ge", "Ge", "Ge", "Ge", "Ge", "Ge", "Ge", "Ge", "Ge", "Ge", "Ge", "Ge", "Ge", "Ge", "Ge", "Ge", "Ge", "Ge", "Ge", "Ge", "Ge", "Ge", "Ge", "Ge", "Ge", "Ge", "Ge", "Ge", "Ge", "Ge", "Ge", "Ge", "Ge", "Ge", "Ge", "Ge", "Ge", "Ge", "Ge", "Zr", "Zr", "Zr", "Ge", "Ge", "Ge", "Ge", "Zr", "Zr", "Zr", "Zr", "Ge", "Ge", "Ge", "Zr", "Zr", "Zr", "In", "In", "In", "Zr", "Zr", "Zr", "Zr", "Zr", "Zr", "In", "In", "In", "Zr", "Zr", "Zr", "Zr", "Zr", "Zr", "Zr", "Zr", "Zr", "In", "In", "In", "Zr", "Zr", "Zr"], "cartesian_positions_angstrom": [[0.414, 5.528, -17.262], [6.007, 3.572, -17.194], [1.276, 0.004, -17.125], [6.884, 9.252, -16.56], [3.047, 7.931, -16.509], [3.208, 2.483, -16.425], [1.269, 9.811, -14.825], [0.38, 7.144, -14.923], [2.625, 5.196, -15.113], [5.622, 5.664, -15.135], [6.804, 0.674, -15.483], [0.086, 3.429, -14.907], [3.984, 11.003, -14.869], [5.095, 8.425, -14.847], [1.639, 1.151, -14.55], [5.308, 2.756, -14.49], [2.897, 8.021, -13.28], [3.01, 2.936, -12.909], [7.141, 9.104, -12.95], [5.687, 6.749, -12.602], [0.538, 5.866, -12.302], [1.983, 11.048, -12.142], [4.602, 10.143, -12.325], [3.43, 5.516, -12.025], [6.503, 0.894, -12.415], [0.386, 3.012, -12.132], [5.945, 4.037, -12.104], [1.235, 8.586, -11.117], [-0.071, 10.88, -10.444], [5.134, 2.076, -10.298], [2.427, 1.843, -10.356], [3.946, 8.202, -10.364], [6.872, 7.757, -10.31], [4.028, 11.226, -10.102], [7.306, 5.296, -9.978], [4.784, 5.625, -9.82], [2.051, 8.375, -8.203], [1.985, 2.826, -8.111], [5.906, 2.748, -8.013], [0.128, 9.991, -8.089], [4.066, 9.914, -7.982], [6.146, 8.579, -7.994], [3.993, 4.257, -7.944], [7.93, 4.146, -7.956], [6.02, 7.095, -6.02], [6.02, 1.419, -6.02], [2.007, 7.095, -6.02], [2.007, 1.419, -6.02], [0.0, 0.0, -6.02], [0.0, 5.676, -6.02], [4.013, 0.0, -6.02], [4.013, 5.676, -6.02], [0.0, 9.932, -4.013], [0.0, 4.257, -4.013], [4.013, 9.932, -4.013], [4.013, 4.257, -4.013], [2.007, 2.838, -4.013], [2.007, 8.514, -4.013], [6.02, 2.838, -4.013], [6.02, 8.514, -4.013], [2.007, 1.419, -2.007], [2.007, 7.095, -2.007], [6.02, 1.419, -2.007], [6.02, 7.095, -2.007], [4.013, 5.676, -2.007], [4.013, 0.0, -2.007], [0.0, 5.676, -2.007], [0.0, 0.0, -2.007], [4.013, 4.257, 0.0], [4.013, 9.932, 0.0], [0.0, 4.257, 0.0], [0.0, 9.932, 0.0], [6.02, 8.514, 0.0], [6.02, 2.838, 0.0], [2.007, 8.514, 0.0], [2.007, 2.838, 0.0], [6.02, 7.095, 2.007], [6.02, 1.419, 2.007], [2.007, 7.095, 2.007], [2.007, 1.419, 2.007], [0.0, 0.0, 2.007], [0.0, 5.676, 2.007], [4.013, 0.0, 2.007], [4.013, 5.676, 2.007], [0.0, 9.932, 4.013], [0.0, 4.257, 4.013], [4.013, 9.932, 4.013], [4.013, 4.257, 4.013], [2.007, 2.838, 4.013], [2.007, 8.514, 4.013], [6.02, 2.838, 4.013], [6.02, 8.514, 4.013], [2.007, 1.419, 6.02], [2.007, 7.095, 6.02], [6.02, 1.419, 6.02], [6.02, 7.095, 6.02], [4.013, 5.676, 6.02], [4.013, 0.0, 6.02], [0.0, 5.676, 6.02], [0.0, 0.0, 6.02], [8.02, 9.934, 7.978], [4.013, 4.233, 8.02], [2.014, 8.525, 8.021], [1.987, 2.86, 8.01], [6.026, 8.508, 8.03], [4.057, 9.988, 8.104], [7.984, 4.262, 8.08], [6.007, 2.804, 8.078], [8.02, 0.156, 9.849], [1.856, 6.849, 9.852], [4.03, 5.655, 10.026], [6.034, 7.086, 10.025], [2.087, 1.49, 10.038], [4.143, 0.129, 10.122], [7.844, 5.383, 10.317], [6.13, 1.68, 10.317], [7.763, 9.916, 11.671], [1.776, 8.482, 11.689], [3.755, 9.913, 12.013], [1.944, 2.992, 11.987], [5.7, 8.292, 12.163], [4.286, 4.551, 12.252], [1.869, 5.726, 12.572], [6.677, 3.363, 12.652], [5.732, 0.006, 13.251], [3.79, 1.886, 13.406], [0.568, -0.006, 13.596], [7.571, 5.689, 13.888], [2.663, 7.941, 14.024], [7.958, 8.509, 14.059], [4.986, 6.447, 14.404], [2.925, 10.63, 14.724], [1.39, 2.683, 14.639], [6.885, 1.905, 14.981], [5.592, 9.427, 15.236], [3.062, 4.658, 15.408], [4.463, 2.46, 16.042], [1.316, 6.518, 16.079], [7.658, 10.852, 16.169], [6.956, 4.587, 16.288], [3.779, 8.189, 16.642], [2.074, 0.97, 16.955], [6.738, 7.812, 17.393], [4.658, 10.969, 17.627], [7.24, 1.93, 17.823], [4.35, 5.509, 17.712], [1.764, 3.821, 17.832], [1.655, 9.505, 18.058], [1.687, 6.543, 19.296], [4.365, 2.647, 19.176], [7.071, 10.36, 19.248], [4.349, 8.429, 19.55], [7.071, 4.72, 19.241], [1.673, 0.89, 19.835], [1.73, 3.761, 21.093], [4.432, -0.162, 20.931], [7.059, 7.475, 20.612], [4.421, 5.515, 20.776], [6.97, 1.879, 20.747], [1.6, 9.389, 21.056], [7.06, 4.609, 22.376], [2.179, 0.875, 22.825], [4.081, 8.505, 22.649], [1.555, 6.699, 22.491], [4.573, 2.642, 22.294], [6.999, 10.184, 22.231]]}, "structure_relaxed_in_r2scan": {"lattice_angstrom": [[8.027, 0.0, 0.0], [0.0, 11.351, 0.0], [-1.722, 1.762, 40.799]], "species": ["Zr", "Zr", "Zr", "Zr", "Zr", "Zr", "Ge", "In", "In", "Zr", "In", "Zr", "Zr", "Ge", "Ge", "Ge", "Zr", "Zr", "Zr", "Ge", "Zr", "Zr", "Ge", "Ge", "Zr", "Ge", "Zr", "Ge", "Ge", "Ge", "Ge", "Zr", "Ge", "Ge", "Ge", "Ge", "Ge", "Ge", "Ge", "Ge", "Ge", "Ge", "Ge", "Ge", "Ge", "Ge", "Ge", "Ge", "Ge", "Ge", "Ge", "Ge", "Ge", "Ge", "Ge", "Ge", "Ge", "Ge", "Ge", "Ge", "Ge", "Ge", "Ge", "Ge", "Ge", "Ge", "Ge", "Ge", "Ge", "Ge", "Ge", "Ge", "Ge", "Ge", "Ge", "Ge", "Ge", "Ge", "Ge", "Ge", "Ge", "Ge", "Ge", "Ge", "Ge", "Ge", "Ge", "Ge", "Ge", "Ge", "Ge", "Ge", "Ge", "Ge", "Ge", "Ge", "Ge", "Ge", "Ge", "Ge", "Ge", "Ge", "Ge", "Ge", "Ge", "Ge", "Ge", "Ge", "Ge", "Ge", "Ge", "Ge", "Ge", "Ge", "Ge", "Ge", "Ge", "Ge", "Ge", "Ge", "Ge", "Ge", "Zr", "Zr", "Zr", "Ge", "Ge", "Ge", "Ge", "Zr", "Zr", "Zr", "Zr", "Ge", "Ge", "Ge", "Zr", "Zr", "Zr", "In", "In", "In", "Zr", "Zr", "Zr", "Zr", "Zr", "Zr", "In", "In", "In", "Zr", "Zr", "Zr", "Zr", "Zr", "Zr", "Zr", "Zr", "Zr", "In", "In", "In", "Zr", "Zr", "Zr"], "cartesian_positions_angstrom": [[0.353, 5.522, -17.166], [5.876, 3.525, -17.248], [1.255, -0.026, -17.089], [6.878, 9.285, -16.462], [3.015, 8.024, -16.395], [3.029, 2.517, -16.328], [1.25, 9.827, -14.715], [0.298, 7.171, -14.819], [2.516, 5.249, -15.074], [5.475, 5.554, -15.149], [6.652, 0.783, -15.758], [0.041, 3.408, -14.965], [3.972, 11.05, -14.796], [5.15, 8.427, -14.72], [1.504, 1.072, -14.427], [5.195, 2.691, -14.507], [2.936, 8.032, -13.213], [2.896, 2.903, -12.904], [7.215, 9.043, -12.606], [5.733, 6.694, -12.632], [0.5, 5.896, -12.224], [1.981, 10.892, -12.074], [4.69, 10.252, -12.263], [3.489, 5.495, -12.156], [6.797, 0.938, -12.767], [0.371, 3.194, -12.199], [5.852, 3.899, -12.091], [1.388, 8.414, -10.949], [-0.097, 11.378, -10.244], [5.881, 1.66, -10.201], [1.952, 1.689, -10.35], [4.067, 8.305, -10.361], [6.835, 7.675, -10.176], [3.99, 11.399, -10.03], [7.184, 5.236, -9.975], [4.688, 5.615, -9.844], [1.996, 8.444, -8.21], [1.989, 2.811, -8.11], [6.006, 2.756, -7.995], [0.11, 10.101, -8.09], [4.043, 9.938, -8.02], [6.18, 8.616, -7.958], [4.028, 4.192, -7.977], [7.978, 4.196, -7.952], [6.02, 7.095, -6.02], [6.02, 1.419, -6.02], [2.007, 7.095, -6.02], [2.007, 1.419, -6.02], [0.0, 0.0, -6.02], [0.0, 5.676, -6.02], [4.013, 0.0, -6.02], [4.013, 5.676, -6.02], [0.0, 9.932, -4.013], [0.0, 4.257, -4.013], [4.013, 9.932, -4.013], [4.013, 4.257, -4.013], [2.007, 2.838, -4.013], [2.007, 8.514, -4.013], [6.02, 2.838, -4.013], [6.02, 8.514, -4.013], [2.007, 1.419, -2.007], [2.007, 7.095, -2.007], [6.02, 1.419, -2.007], [6.02, 7.095, -2.007], [4.013, 5.676, -2.007], [4.013, 0.0, -2.007], [0.0, 5.676, -2.007], [0.0, 0.0, -2.007], [4.013, 4.257, 0.0], [4.013, 9.932, 0.0], [0.0, 4.257, 0.0], [0.0, 9.932, 0.0], [6.02, 8.514, 0.0], [6.02, 2.838, 0.0], [2.007, 8.514, 0.0], [2.007, 2.838, 0.0], [6.02, 7.095, 2.007], [6.02, 1.419, 2.007], [2.007, 7.095, 2.007], [2.007, 1.419, 2.007], [0.0, 0.0, 2.007], [0.0, 5.676, 2.007], [4.013, 0.0, 2.007], [4.013, 5.676, 2.007], [0.0, 9.932, 4.013], [0.0, 4.257, 4.013], [4.013, 9.932, 4.013], [4.013, 4.257, 4.013], [2.007, 2.838, 4.013], [2.007, 8.514, 4.013], [6.02, 2.838, 4.013], [6.02, 8.514, 4.013], [2.007, 1.419, 6.02], [2.007, 7.095, 6.02], [6.02, 1.419, 6.02], [6.02, 7.095, 6.02], [4.013, 5.676, 6.02], [4.013, 0.0, 6.02], [0.0, 5.676, 6.02], [0.0, 0.0, 6.02], [8.017, 9.949, 7.991], [4.014, 4.224, 8.012], [2.015, 8.563, 7.999], [1.978, 2.857, 8.014], [6.03, 8.522, 8.014], [4.058, 9.991, 8.088], [7.997, 4.28, 8.072], [6.026, 2.814, 8.071], [7.975, 0.172, 9.863], [1.863, 6.891, 9.812], [4.04, 5.689, 9.98], [6.057, 7.107, 10.002], [2.06, 1.485, 10.05], [4.132, 0.138, 10.082], [7.881, 5.407, 10.294], [6.09, 1.716, 10.336], [7.774, 9.935, 11.701], [1.792, 8.513, 11.704], [3.742, 9.951, 11.998], [1.965, 2.965, 12.007], [5.694, 8.295, 12.139], [4.3, 4.604, 12.227], [1.888, 5.717, 12.498], [6.548, 3.254, 12.786], [5.735, -0.051, 13.228], [3.849, 1.97, 13.4], [0.623, 0.038, 13.648], [7.624, 5.588, 13.89], [2.67, 7.905, 14.026], [7.969, 8.432, 14.041], [5.065, 6.471, 14.386], [3.006, 10.651, 14.739], [1.31, 2.824, 14.64], [6.94, 1.674, 14.977], [5.672, 9.361, 15.219], [3.115, 4.657, 15.365], [4.508, 2.444, 15.975], [1.35, 6.484, 16.078], [7.786, 10.714, 16.229], [6.957, 4.558, 16.294], [3.841, 8.174, 16.643], [2.138, 1.01, 16.977], [6.84, 7.768, 17.432], [4.772, 10.967, 17.482], [7.284, 1.845, 17.812], [4.345, 5.51, 17.726], [1.733, 3.848, 17.84], [1.75, 9.5, 18.126], [1.617, 6.54, 19.323], [4.314, 2.605, 19.086], [7.075, 10.308, 19.268], [4.247, 8.387, 19.586], [7.019, 4.706, 19.259], [1.605, 0.819, 19.882], [1.728, 3.753, 21.125], [4.379, -0.252, 20.87], [6.89, 7.473, 20.705], [4.364, 5.494, 20.773], [6.896, 1.86, 20.67], [1.54, 9.288, 21.117], [7.029, 4.582, 22.42], [2.238, 0.856, 22.872], [4.091, 8.456, 22.678], [1.51, 6.687, 22.502], [4.616, 2.557, 22.136], [6.948, 10.116, 22.259]]}}, {"contact_face": "(100)", "contact_strains_percent": [0.5, -5.3], "area_angstrom2": 113.9, "formula": "Ge132In18Zr66", "electron_barrier_eV": 0.41, "hole_barrier_eV": 0.24, "interface_energy_J_per_m2": -0.38, "rough_electron_barriers_at_the_semiconductors_upper_and_lower_faces_from_the_field_in_its_middle_eV": [0.54, 0.27], "depth_of_the_deepest_atom_whose_bonding_differs_from_the_bulks_angstrom": 6.0, "k_mesh": [4, 2, 1], "largest_force_eV_per_angstrom": 0.114, "relaxation_settled": true, "thickest_mixed_layer_angstrom": 5.8, "contact_atoms": 84, "contact_atoms_over_3.6_angstrom_from_the_semiconductors": 37, "structure_from_the_learned_potential": {"lattice_angstrom": [[-8.027, 5.676, 0.0], [-4.013, -11.351, 0.0], [3.464, 1.327, 41.84]], "species": ["In", "In", "In", "In", "In", "In", "Zr", "Zr", "Zr", "Zr", "Zr", "Zr", "Ge", "Ge", "Ge", "Ge", "Zr", "Zr", "Zr", "Ge", "Ge", "Zr", "Ge", "Zr", "Zr", "Zr", "Zr", "Zr", "Ge", "Ge", "Ge", "Zr", "Ge", "Ge", "Zr", "Ge", "Ge", "Ge", "Ge", "Ge", "Ge", "Ge", "Ge", "Ge", "Ge", "Ge", "Ge", "Ge", "Ge", "Ge", "Ge", "Ge", "Ge", "Ge", "Ge", "Ge", "Ge", "Ge", "Ge", "Ge", "Ge", "Ge", "Ge", "Ge", "Ge", "Ge", "Ge", "Ge", "Ge", "Ge", "Ge", "Ge", "Ge", "Ge", "Ge", "Ge", "Ge", "Ge", "Ge", "Ge", "Ge", "Ge", "Ge", "Ge", "Ge", "Ge", "Ge", "Ge", "Ge", "Ge", "Ge", "Ge", "Ge", "Ge", "Ge", "Ge", "Ge", "Ge", "Ge", "Ge", "Ge", "Ge", "Ge", "Ge", "Ge", "Ge", "Ge", "Ge", "Ge", "Ge", "Ge", "Ge", "Ge", "Ge", "Ge", "Ge", "Ge", "Ge", "Ge", "Ge", "Ge", "Ge", "Ge", "Ge", "Ge", "Ge", "Ge", "Ge", "Ge", "Ge", "Ge", "Ge", "Ge", "Ge", "Ge", "Zr", "Ge", "Ge", "Ge", "Ge", "Ge", "Zr", "Zr", "Ge", "Ge", "Zr", "Ge", "Ge", "Zr", "Ge", "Ge", "Ge", "Ge", "Ge", "Ge", "Ge", "Zr", "Zr", "Zr", "Zr", "Zr", "Zr", "Zr", "Zr", "Ge", "Ge", "Ge", "Ge", "Zr", "Zr", "In", "Zr", "In", "In", "Zr", "Zr", "In", "Zr", "In", "In", "Zr", "Zr", "Zr", "Zr", "Zr", "Zr", "Zr", "Zr", "Zr", "Zr", "Zr", "Zr", "In", "In", "In", "In", "In", "In", "Zr", "Zr", "Zr", "Zr", "Zr", "Zr", "Zr", "Zr", "Zr", "Zr", "Zr", "Zr", "Zr", "Zr", "Zr", "Zr", "Zr", "Zr"], "cartesian_positions_angstrom": [[-10.62, -2.977, -16.803], [-6.533, -1.124, -16.428], [-2.588, 0.522, -16.45], [-4.527, -5.191, -16.365], [-8.383, 2.709, -16.239], [-8.567, -6.838, -16.344], [-5.55, -7.993, -16.417], [-5.441, 1.696, -16.131], [-9.434, -0.314, -16.12], [-11.54, -5.678, -16.045], [-7.875, -3.802, -15.999], [-3.734, -2.303, -15.952], [-2.192, -4.004, -14.442], [-5.252, -9.712, -14.319], [-9.715, -4.935, -14.176], [-5.926, -3.285, -14.204], [-6.456, -6.13, -14.17], [-1.523, -1.23, -13.916], [-2.93, -7.91, -14.013], [-8.13, -1.536, -13.873], [-5.817, 0.903, -13.564], [-5.784, 3.732, -13.459], [-4.059, -1.183, -13.273], [-8.358, 1.22, -12.526], [-4.046, -3.968, -12.387], [-3.344, 1.477, -12.388], [-7.924, -4.199, -12.354], [-11.716, -4.605, -12.178], [-4.828, -7.213, -12.091], [-7.47, -7.122, -11.861], [-7.905, 3.942, -11.823], [-6.247, -1.287, -11.708], [-9.52, -2.06, -11.621], [-6.007, 1.928, -10.884], [-2.465, -1.574, -10.908], [-2.166, -4.313, -10.249], [-5.978, -3.878, -10.191], [-8.38, -0.342, -10.184], [-5.928, -9.952, -10.112], [-4.248, -5.747, -10.121], [-4.4, 0.127, -10.053], [-9.964, -4.317, -10.048], [-7.828, -5.649, -9.9], [-8.049, 5.433, -9.78], [-5.97, 2.654, -8.251], [-2.024, -2.899, -8.114], [-4.008, -1.341, -8.067], [-6.007, -8.566, -8.046], [-10.055, -2.872, -8.047], [-6.015, -2.771, -8.019], [-4.042, -7.093, -8.047], [-8.076, -1.418, -8.005], [-8.027, -7.164, -7.98], [-7.948, 4.055, -7.84], [-6.02, -4.257, -6.02], [-6.02, 1.419, -6.02], [-2.007, -4.257, -6.02], [-2.007, 1.419, -6.02], [-10.033, -4.257, -6.02], [-4.013, 0.0, -6.02], [-8.027, -5.676, -6.02], [0.0, 0.0, -6.02], [-4.013, -5.676, -6.02], [-8.027, 0.0, -6.02], [-4.013, -1.419, -4.013], [-8.027, -7.095, -4.013], [-8.027, 4.257, -4.013], [-4.013, -7.095, -4.013], [-8.027, -1.419, -4.013], [-6.02, -8.514, -4.013], [-6.02, -2.838, -4.013], [-10.033, -2.838, -4.013], [-2.007, -2.838, -4.013], [-6.02, 2.838, -4.013], [-2.007, 1.419, -2.007], [-6.02, -4.257, -2.007], [-10.033, -4.257, -2.007], [-2.007, -4.257, -2.007], [-6.02, 1.419, -2.007], [-4.013, -5.676, -2.007], [-4.013, 0.0, -2.007], [-8.027, 0.0, -2.007], [0.0, 0.0, -2.007], [-8.027, -5.676, -2.007], [-4.013, -7.095, 0.0], [-4.013, -1.419, 0.0], [-8.027, -1.419, 0.0], [-8.027, 4.257, 0.0], [-8.027, -7.095, 0.0], [-2.007, -2.838, 0.0], [-6.02, -8.514, 0.0], [-6.02, 2.838, 0.0], [-10.033, -2.838, 0.0], [-6.02, -2.838, 0.0], [-2.007, -4.257, 2.007], [-2.007, 1.419, 2.007], [-6.02, 1.419, 2.007], [-10.033, -4.257, 2.007], [-6.02, -4.257, 2.007], [0.0, 0.0, 2.007], [-4.013, -5.676, 2.007], [-8.027, -5.676, 2.007], [-8.027, 0.0, 2.007], [-4.013, 0.0, 2.007], [-8.027, 4.257, 4.013], [-4.013, -7.095, 4.013], [-8.027, -7.095, 4.013], [-8.027, -1.419, 4.013], [-4.013, -1.419, 4.013], [-10.033, -2.838, 4.013], [-2.007, -2.838, 4.013], [-6.02, -2.838, 4.013], [-6.02, 2.838, 4.013], [-6.02, -8.514, 4.013], [-10.033, -4.257, 6.02], [-2.007, -4.257, 6.02], [-6.02, -4.257, 6.02], [-6.02, 1.419, 6.02], [-2.007, 1.419, 6.02], [-8.027, 0.0, 6.02], [0.0, 0.0, 6.02], [-4.013, 0.0, 6.02], [-8.027, -5.676, 6.02], [-4.013, -5.676, 6.02], [-7.235, 3.605, 7.458], [-5.961, -2.867, 8.011], [-3.842, -1.552, 7.947], [-1.57, -2.94, 8.066], [-9.951, -2.659, 7.809], [-7.738, -6.725, 8.348], [-4.115, -7.088, 8.188], [-5.863, -5.138, 9.176], [-7.888, -1.204, 8.304], [-6.212, -8.733, 8.255], [-0.655, -0.25, 9.521], [-10.103, -5.348, 8.753], [-3.672, 0.667, 9.38], [-6.164, 1.217, 9.474], [-7.448, -3.3, 10.591], [-1.991, -4.755, 10.138], [-6.343, 3.636, 10.054], [-2.749, -1.946, 10.51], [-6.905, -6.104, 11.539], [-4.138, -6.001, 11.074], [-3.752, -9.832, 11.261], [-10.038, -2.052, 10.379], [-5.283, -2.361, 11.621], [-6.107, -8.754, 11.301], [-7.592, -0.406, 11.334], [-9.298, -4.738, 11.456], [-8.287, 4.251, 11.775], [-5.534, 1.249, 11.962], [-3.107, 0.33, 11.929], [-9.165, -7.475, 12.274], [-1.342, -3.801, 12.379], [-9.983, -0.676, 12.955], [-4.01, -4.22, 13.3], [-7.228, -3.395, 13.426], [-4.31, -7.848, 13.341], [-10.72, -5.543, 13.712], [-7.091, 2.59, 13.82], [-3.602, 2.24, 13.791], [-5.165, -0.761, 13.83], [-2.046, -1.52, 13.869], [-6.72, -6.172, 14.254], [-9.801, -3.09, 14.259], [-7.81, -0.229, 14.25], [-5.157, -10.24, 14.538], [-10.089, -0.901, 15.921], [-8.233, -4.634, 16.17], [-9.227, -7.484, 16.144], [-4.093, -2.632, 16.106], [-9.206, 2.01, 16.154], [-4.964, -5.445, 16.208], [-6.118, -8.198, 16.276], [-8.147, 4.767, 16.275], [-3.194, 0.206, 16.276], [-6.179, 1.019, 16.269], [-7.062, -1.87, 16.339], [-11.23, -3.679, 16.467], [-4.11, -7.379, 18.566], [-10.137, -5.603, 18.577], [-4.128, 2.086, 18.57], [-2.139, -1.752, 18.544], [-8.193, 0.111, 18.569], [-6.095, -3.672, 18.574], [-9.138, -2.71, 18.566], [-7.125, -6.444, 18.568], [-5.167, -10.255, 18.64], [-7.165, 2.93, 18.569], [-5.125, -0.786, 18.579], [-3.082, -4.597, 18.48], [-11.155, -3.691, 20.88], [-9.141, -7.428, 20.918], [-3.111, 0.171, 20.904], [-9.194, 2.044, 20.852], [-7.12, -1.756, 20.829], [-5.091, -5.531, 20.874], [-10.151, -0.829, 20.87], [-8.119, -4.606, 20.859], [-6.131, -8.352, 20.899], [-8.145, 4.84, 20.894], [-6.148, 1.109, 20.848], [-4.114, -2.677, 20.851], [-4.144, -7.465, 23.179], [-10.126, -5.632, 23.263], [-4.126, 2.133, 23.29], [-2.119, -1.799, 23.215], [-8.157, 0.208, 23.01], [-6.098, -3.647, 23.116], [-9.158, -2.774, 23.082], [-7.102, -6.431, 23.248], [-5.13, -10.326, 23.247], [-7.158, 2.968, 23.268], [-5.064, -0.738, 23.113], [-3.162, -4.565, 23.289]]}, "structure_relaxed_in_r2scan": {"lattice_angstrom": [[-8.027, 5.676, 0.0], [-4.013, -11.351, 0.0], [3.44, 1.278, 41.861]], "species": ["In", "In", "In", "In", "In", "In", "Zr", "Zr", "Zr", "Zr", "Zr", "Zr", "Ge", "Ge", "Ge", "Ge", "Zr", "Zr", "Zr", "Ge", "Ge", "Zr", "Ge", "Zr", "Zr", "Zr", "Zr", "Zr", "Ge", "Ge", "Ge", "Zr", "Ge", "Ge", "Zr", "Ge", "Ge", "Ge", "Ge", "Ge", "Ge", "Ge", "Ge", "Ge", "Ge", "Ge", "Ge", "Ge", "Ge", "Ge", "Ge", "Ge", "Ge", "Ge", "Ge", "Ge", "Ge", "Ge", "Ge", "Ge", "Ge", "Ge", "Ge", "Ge", "Ge", "Ge", "Ge", "Ge", "Ge", "Ge", "Ge", "Ge", "Ge", "Ge", "Ge", "Ge", "Ge", "Ge", "Ge", "Ge", "Ge", "Ge", "Ge", "Ge", "Ge", "Ge", "Ge", "Ge", "Ge", "Ge", "Ge", "Ge", "Ge", "Ge", "Ge", "Ge", "Ge", "Ge", "Ge", "Ge", "Ge", "Ge", "Ge", "Ge", "Ge", "Ge", "Ge", "Ge", "Ge", "Ge", "Ge", "Ge", "Ge", "Ge", "Ge", "Ge", "Ge", "Ge", "Ge", "Ge", "Ge", "Ge", "Ge", "Ge", "Ge", "Ge", "Ge", "Ge", "Ge", "Ge", "Ge", "Ge", "Ge", "Ge", "Ge", "Zr", "Ge", "Ge", "Ge", "Ge", "Ge", "Zr", "Zr", "Ge", "Ge", "Zr", "Ge", "Ge", "Zr", "Ge", "Ge", "Ge", "Ge", "Ge", "Ge", "Ge", "Zr", "Zr", "Zr", "Zr", "Zr", "Zr", "Zr", "Zr", "Ge", "Ge", "Ge", "Ge", "Zr", "Zr", "In", "Zr", "In", "In", "Zr", "Zr", "In", "Zr", "In", "In", "Zr", "Zr", "Zr", "Zr", "Zr", "Zr", "Zr", "Zr", "Zr", "Zr", "Zr", "Zr", "In", "In", "In", "In", "In", "In", "Zr", "Zr", "Zr", "Zr", "Zr", "Zr", "Zr", "Zr", "Zr", "Zr", "Zr", "Zr", "Zr", "Zr", "Zr", "Zr", "Zr", "Zr"], "cartesian_positions_angstrom": [[-10.665, -2.894, -16.769], [-6.545, -1.056, -16.424], [-2.594, 0.57, -16.436], [-4.514, -5.14, -16.428], [-8.401, 2.762, -16.266], [-8.568, -6.763, -16.319], [-5.608, -7.931, -16.346], [-5.452, 1.759, -16.09], [-9.47, -0.277, -16.003], [-11.533, -5.624, -15.996], [-7.935, -3.706, -15.91], [-3.755, -2.28, -15.912], [-2.147, -3.932, -14.399], [-5.254, -9.686, -14.268], [-9.658, -5.008, -14.145], [-5.942, -3.11, -14.121], [-6.396, -5.972, -14.151], [-1.509, -1.23, -13.901], [-2.882, -8.005, -13.941], [-8.138, -1.52, -13.815], [-5.886, 0.811, -13.635], [-5.759, 3.653, -13.411], [-4.015, -1.222, -13.196], [-8.367, 1.197, -12.5], [-4.037, -3.95, -12.355], [-3.382, 1.43, -12.424], [-7.914, -4.152, -12.336], [-11.703, -4.696, -12.175], [-4.721, -7.021, -12.115], [-7.336, -7.145, -11.88], [-7.916, 3.901, -11.807], [-6.204, -1.254, -11.618], [-9.544, -2.071, -11.539], [-5.999, 1.912, -10.91], [-2.398, -1.537, -10.805], [-2.141, -4.286, -10.228], [-5.976, -3.885, -10.184], [-8.398, -0.373, -10.158], [-5.913, -9.906, -10.166], [-4.214, -5.71, -10.068], [-4.336, 0.188, -10.003], [-9.926, -4.283, -10.076], [-7.806, -5.67, -9.925], [-8.031, 5.454, -9.769], [-5.957, 2.624, -8.276], [-2.025, -2.895, -8.101], [-4.03, -1.353, -8.042], [-6.006, -8.58, -8.065], [-10.053, -2.88, -8.044], [-6.026, -2.785, -8.015], [-4.043, -7.109, -8.033], [-8.075, -1.438, -7.983], [-8.03, -7.17, -7.993], [-7.934, 4.056, -7.85], [-6.02, -4.257, -6.02], [-6.02, 1.419, -6.02], [-2.007, -4.257, -6.02], [-2.007, 1.419, -6.02], [-10.033, -4.257, -6.02], [-4.013, 0.0, -6.02], [-8.027, -5.676, -6.02], [0.0, 0.0, -6.02], [-4.013, -5.676, -6.02], [-8.027, 0.0, -6.02], [-4.013, -1.419, -4.013], [-8.027, -7.095, -4.013], [-8.027, 4.257, -4.013], [-4.013, -7.095, -4.013], [-8.027, -1.419, -4.013], [-6.02, -8.514, -4.013], [-6.02, -2.838, -4.013], [-10.033, -2.838, -4.013], [-2.007, -2.838, -4.013], [-6.02, 2.838, -4.013], [-2.007, 1.419, -2.007], [-6.02, -4.257, -2.007], [-10.033, -4.257, -2.007], [-2.007, -4.257, -2.007], [-6.02, 1.419, -2.007], [-4.013, -5.676, -2.007], [-4.013, 0.0, -2.007], [-8.027, 0.0, -2.007], [0.0, 0.0, -2.007], [-8.027, -5.676, -2.007], [-4.013, -7.095, 0.0], [-4.013, -1.419, 0.0], [-8.027, -1.419, 0.0], [-8.027, 4.257, 0.0], [-8.027, -7.095, 0.0], [-2.007, -2.838, 0.0], [-6.02, -8.514, 0.0], [-6.02, 2.838, 0.0], [-10.033, -2.838, 0.0], [-6.02, -2.838, 0.0], [-2.007, -4.257, 2.007], [-2.007, 1.419, 2.007], [-6.02, 1.419, 2.007], [-10.033, -4.257, 2.007], [-6.02, -4.257, 2.007], [0.0, 0.0, 2.007], [-4.013, -5.676, 2.007], [-8.027, -5.676, 2.007], [-8.027, 0.0, 2.007], [-4.013, 0.0, 2.007], [-8.027, 4.257, 4.013], [-4.013, -7.095, 4.013], [-8.027, -7.095, 4.013], [-8.027, -1.419, 4.013], [-4.013, -1.419, 4.013], [-10.033, -2.838, 4.013], [-2.007, -2.838, 4.013], [-6.02, -2.838, 4.013], [-6.02, 2.838, 4.013], [-6.02, -8.514, 4.013], [-10.033, -4.257, 6.02], [-2.007, -4.257, 6.02], [-6.02, -4.257, 6.02], [-6.02, 1.419, 6.02], [-2.007, 1.419, 6.02], [-8.027, 0.0, 6.02], [0.0, 0.0, 6.02], [-4.013, 0.0, 6.02], [-8.027, -5.676, 6.02], [-4.013, -5.676, 6.02], [-7.256, 3.606, 7.456], [-5.968, -2.843, 7.968], [-3.824, -1.584, 7.922], [-1.594, -2.934, 8.056], [-9.937, -2.624, 7.814], [-7.632, -6.709, 8.316], [-4.113, -7.105, 8.195], [-5.894, -5.025, 9.254], [-7.886, -1.195, 8.296], [-6.169, -8.756, 8.266], [-0.632, -0.323, 9.434], [-10.147, -5.295, 8.704], [-3.568, 0.587, 9.342], [-6.0, 1.216, 9.414], [-7.397, -3.28, 10.688], [-1.93, -4.726, 10.122], [-5.729, 3.649, 9.7], [-2.668, -1.978, 10.507], [-6.862, -6.115, 11.587], [-4.124, -6.008, 10.99], [-3.797, -9.782, 11.192], [-10.04, -2.086, 10.403], [-5.239, -2.302, 11.659], [-6.128, -8.709, 11.301], [-7.565, -0.394, 11.275], [-9.275, -4.728, 11.469], [-8.339, 4.565, 11.792], [-5.574, 1.29, 11.973], [-3.123, 0.374, 11.911], [-9.26, -7.41, 12.166], [-1.381, -3.792, 12.415], [-9.969, -0.648, 12.926], [-4.045, -4.237, 13.334], [-7.181, -3.367, 13.494], [-4.261, -7.836, 13.298], [-10.788, -5.495, 13.696], [-7.116, 2.663, 13.793], [-3.641, 2.357, 13.764], [-5.2, -0.691, 13.855], [-2.084, -1.475, 13.824], [-6.63, -6.143, 14.269], [-9.768, -3.094, 14.26], [-7.831, -0.221, 14.228], [-5.198, -10.179, 14.459], [-10.063, -0.871, 15.901], [-8.216, -4.627, 16.181], [-9.236, -7.46, 16.155], [-4.113, -2.628, 16.062], [-9.21, 2.04, 16.171], [-4.97, -5.448, 16.267], [-6.13, -8.202, 16.296], [-8.152, 4.818, 16.257], [-3.208, 0.236, 16.257], [-6.209, 1.057, 16.256], [-7.066, -1.851, 16.379], [-11.252, -3.636, 16.47], [-4.095, -7.36, 18.632], [-10.16, -5.568, 18.606], [-4.152, 2.1, 18.581], [-2.179, -1.726, 18.57], [-8.203, 0.116, 18.623], [-6.106, -3.663, 18.646], [-9.136, -2.697, 18.61], [-7.127, -6.437, 18.652], [-5.199, -10.22, 18.704], [-7.227, 2.956, 18.56], [-5.132, -0.787, 18.63], [-3.087, -4.562, 18.504], [-11.171, -3.664, 20.906], [-9.168, -7.421, 20.92], [-3.149, 0.183, 20.929], [-9.201, 2.06, 20.866], [-7.128, -1.754, 20.878], [-5.092, -5.513, 20.916], [-10.156, -0.804, 20.916], [-8.135, -4.607, 20.904], [-6.153, -8.33, 20.933], [-8.164, 4.86, 20.917], [-6.156, 1.115, 20.867], [-4.122, -2.668, 20.917], [-4.17, -7.454, 23.206], [-10.146, -5.616, 23.26], [-4.138, 2.15, 23.299], [-2.134, -1.792, 23.206], [-8.155, 0.207, 23.0], [-6.117, -3.633, 23.161], [-9.171, -2.753, 23.092], [-7.125, -6.42, 23.232], [-5.158, -10.313, 23.249], [-7.173, 2.963, 23.244], [-5.09, -0.71, 23.151], [-3.173, -4.568, 23.304]]}}], "notes_on_the_results": {"notes": ["at electron barriers under 0.28 eV the Fermi level is inside r²SCAN's own conduction band, whose electrons may hold the barrier up", "in all of its cells the two crystals have mixed, so the interface isn't abrupt: the barrier there is that of the mixed layer found, and not of the contact's own crystal and face, and the interface energy includes the heat of that reaction, as far as this thin cell and short search let it go", "the search could add or remove atoms at the chemical potentials given, as if from a reservoir, and the interface energy includes what that gained; had the two crystals been their only source, with pure elements left over, the same cells would give −0.37 J/m², or less if those elements reacted in turn"]}, "run_times": ["structure search with the learned potential PET-MAD, 2 runs (166 to 216 atoms): 378 to 778 s each on 16 vCPUs (AMD EPYC, Intel Xeon).", "r²SCAN relaxation in our DFT code (166 atoms): 861 s on 16 vCPUs (Intel Xeon).", "r²SCAN single point in our DFT code (166 atoms): 326 s on 60 vCPUs (AMD EPYC).", "r²SCAN relaxation in our DFT code (216 atoms): 1,012 s on 60 vCPUs (AMD EPYC).", "r²SCAN single point in our DFT code (216 atoms): 198 s on 60 vCPUs (Intel Xeon)."]}